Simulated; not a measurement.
{"formula": "Ag2MgO4", "space_group": "I4_1/a", "property": "surface energy and band edges", "of": {"face": "(2 1 1)", "terminations": ["O, with MgO at 0.22 Å beneath it as cut", "half a plane of O, with Ag at 0.62 Å beneath it as cut"]}, "method": {"name": "r²SCAN on a slab, with HSE06 for the band edges that are marked so", "program": "dft", "known_error": "We haven't tested such a face's values against measurement."}, "notes": ["The surface stress is rough: in our test on one face of a metal, it went from 0.8 to 1.9 N/m with the mesh and the thickness.", "The cut leaves half of one plane on each side, and a face that ends in a whole plane can have very different values.", "The cut breaks 9.2 Ag–O (1.99 to 2.01 Å) and 9.2 Mg–O (2.15 to 2.52 Å) bonds per nm², for the two new faces together.", "The slab's two sides differ, so its energy and stress are their means, and any pair of numbers is in the order of the terminations.", "The slab is bare and stoichiometric. A learned potential (PET-OMat) chose its cut and starting positions, from which r²SCAN relaxed it, with its middle held. A reconstruction may have been missed.", "The remaining notes are on the crystal's structure and ground state.", "In our tests on oxides and fluorides of Cu or Ag that is beyond divalent, the gap in r²SCAN was typically 45 to 65% narrower than HSE06's, which may itself be too wide."], "caution": "Some of these results are doubtful; see the notes after them.", "values": {"mean_surface_energy_J_per_m2": 0.95, "ionisation_energy_eV": null, "electron_affinity_eV": null, "mean_tensile_surface_stress_averaged_over_directions_N_per_m": 0.1, "outer_atoms_move_out_from_slab_middle_A": [{"O": -0.02}, {"O": -0.62}]}, "structure": {"origin_choice": 2, "cell": {"a": 5.626, "c": 10.077}, "sites": [["Ag", "8c", 0, 0, 0], ["Mg", "4b", 0, 0.25, 0.625], ["O", "16f", 0.1757, 0.0654, 0.8303]], "relaxed_in": "r²SCAN", "starting_structure": "a calculated one from the Alexandria database", "slab": {"atoms": 112, "thickness_A": 19.5, "surface_cell": {"a": 6.42, "b": 10.22, "gamma": 95.5}}}, "ground_state": {"method": "r²SCAN", "program": "dft", "energy_above_hull_meV_per_atom": 88, "magnetic_order": "none"}, "notes_on_the_results": {"notes": ["Once relaxed, the slab seems to have an electric field inside, which tilts its levels from one face to the other. So its levels are unreliable, and aren't given as values.", "Relaxing forms new O–O bonds of 1.46 Å.", "It moves Ag atoms by up to 1.8 Å, so the values are of a face that has rearranged, and may no longer end as it was cut.", "The slab has next to no gap, because its faces have states of their own or charge passes between them. Moments or a larger reconstruction could open a gap and lower the energy.", "The surface stress isn't converged with thickness: a thinner slab gives 0.4 N/m.", "Another cut of this face gives 1.01 J/m², as the mean of its two sides."]}, "run_times": {"this_property": ["The learned potential PET-OMat, first guess at the structure, which DFT may not use (14 atoms): 10 s on 4 vCPUs (AMD EPYC).", "The learned potential PET-OMat, screening and relaxations of candidate slabs, 3 runs (at most 128 atoms): from 2.6 min (1 face) to 8.9 min (12 faces) on 16 vCPUs (AMD EPYC), summing to 14 min.", "r²SCAN single point, 25 runs: from 8 s (28 atoms, 40 k-points) to 11 min (140 atoms, 54 k-points, cell with vacuum) on 16 vCPUs (AMD EPYC), summing to 85 min.", "r²SCAN single point, 3 runs: from 13 s (14 atoms, 80 k-points) to 22 s (28 atoms, 40 k-points) on 4 vCPUs (AMD EPYC), summing to 49 s.", "r²SCAN relaxation in a fixed cell, 10 runs (cell with vacuum): from 48 s (84 atoms, 6 k-points, 6 steps) to 14 min (140 atoms, 28 k-points, 10 steps) on 16 vCPUs (AMD EPYC), summing to 42 min.", "r²SCAN single point with band energies, 2 runs (112 atoms, 54 k-points, bands at 17 k-points, cell with vacuum): 7.0 to 8.1 min each on 16 vCPUs (AMD EPYC).", "r²SCAN single point with band energies, 2 runs (14 atoms, bands at 1 k-point): 7 s (4×4×4 k-mesh) and 8 s (5×5×5 k-mesh) on 4 vCPUs (AMD EPYC).", "HSE06 single point with band energies (14 atoms, 5×5×5 k-mesh, bands at 1 k-point): 27 s on 16 vCPUs (AMD EPYC).", "HSE06 single point, 2 runs (70 atoms, 8 k-points, cell with vacuum): 5.5 to 6.1 min each on 16 vCPUs (AMD EPYC).", "Together these used 45 vCPU-hours.", "These runs were for 6 cuts of its faces together."]}}